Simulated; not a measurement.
{"formula": "KBr", "space_group": "Fm-3m", "property": "the electronic permittivity and Born charges in a chosen functional, on the same structure", "method": {"name": "the electrons' response, starting from the crystal as relaxed in r²SCAN+rVV10", "program": "our DFT code", "settings": {"functional": "hse06"}, "run_in": "HSE06", "as_run": ["Our DFT code calculated the response to a field by perturbation theory in HSE06, on the structure from r²SCAN+rVV10."], "by_quantity": ["birefringence: HSE06, on the structure from r²SCAN+rVV10, of the electrons alone, at long wavelengths; in size", "electronic permittivity: HSE06, on the structure from r²SCAN+rVV10", "refractive index: HSE06, on the structure from r²SCAN+rVV10, of the electrons alone, at long wavelengths"], "in_general": "Perturbation theory in the chosen functional, with no U, gives the electrons' response to a uniform field, with local fields and exchange and correlation. The structure and magnetic order stay the ground state's, so a difference between functionals is the electrons' alone. Against about 20 crystals' measurements, the mean permittivity in PBEsol was typically 10% high, in r²SCAN 4% high and in HSE06 2% off, more at narrow gaps. Our DFT code, or in a repeat VASP, gives the permittivity and the Born charges, and our own scripts impose the crystal's symmetry and the charges' sum rule, and take square roots for the indices."}, "notes": ["Our DFT code calculated the response to a field by perturbation theory in HSE06, on the structure from r²SCAN+rVV10."], "values": {"electronic_permittivity_in_HSE06": 2.45, "refractive_index_in_HSE06": 1.567, "birefringence_in_HSE06": 0}, "structure": {"cell": {"a": 6.54}, "sites": [["K", "4a", 0, 0, 0], ["Br", "4b", 0.5, 0.5, 0.5]], "relaxed_in": "r²SCAN+rVV10", "starting_structure": "a measured one from the Crystallography Open Database"}, "notes_on_the_results": {"notes": ["Electronic permittivity ε∞, with the ions held: 2.45. Well below the gap and above the vibrations, the mean gives a refractive index of 1.567.", "Born charges in e, as means over directions: K +1.12, Br −1.12."]}, "run_times": {"this_calculation": ["Our DFT code, HSE06 single point (2 atoms, 4×4×4 k-mesh): 2 s on 16 vCPUs (Intel Xeon).", "Our DFT code, HSE06 DFPT permittivity and Born charges with their ground state (2 atoms, 4×4×4 k-mesh, 4×4×4 k-mesh for the field's response in a reduced basis, 3×3×3 k-mesh for the exact exchange in that response): 17 s on 16 vCPUs (Intel Xeon).", "Together these used 5.1 vCPU-minutes."]}}